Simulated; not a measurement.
{"material": "amorphous Al₄₄B₃₁Ca₁₇Si₈ oxide", "nominal_atomic_percent": {"Al": 17.92, "B": 12.63, "Ca": 6.92, "O": 59.27, "Si": 3.26}, "how_its_cells_were_made": "The learned potential PET-MAD-S 1.6 cooled 6 melts of about 100 atoms (starting temperature 3300 to 3900 K) at 91 to 110 K/ps, with its pressure corrected to DFT's, to 45% of their starting temperature, and then to 300 K in a few ps. VASP, in r²SCAN+rVV10 without spin, then relaxed each glass's atoms and volume at 0 K. Springs kept the hot anions from pairing. So fast a quench leaves more disorder than a real glass has, and the composition may really crystallise or unmix.", "caution": "Some of these results are doubtful; see the notes after them.", "cell": "Number 5 of 6. One cell's values scatter about the glass's.", "atoms_in_the_cell": {"Al": 17, "B": 13, "Ca": 7, "O": 58, "Si": 3}, "structure": {"method": "A learned potential's quench, last relaxed in r²SCAN+rVV10 by our DFT code.", "cubic_cell_side_angstrom": 10.767, "positions_angstrom": {"Al": [[5.47, 6.03, 3.93], [10.52, 6.97, 4.12], [2.2, 3.14, 1.74], [9.72, 0.05, 2.34], [6.77, 0.33, 3.1], [3.25, 8.83, 0.4], [2.92, 7.87, 3.52], [9.05, 9.21, 4.46], [0.19, 8.92, 6.85], [3.23, 2.06, 5.4], [5.53, 0.6, 5.94], [8.26, 6.96, 2.15], [8.91, 6.63, 7.86], [3.15, 9.56, 6.48], [10.27, 1.28, 0.15], [5.57, 8.71, 4.87], [2.17, 5.18, 4.14]], "B": [[4.32, 5.98, 9.07], [7.42, 2.61, 6.34], [9.48, 3.88, 7.05], [6.15, 2.81, 4.25], [1.04, 3.55, 10.15], [9.43, 6.2, 10.57], [9.29, 10.71, 8.63], [2.64, 8.6, 8.53], [8.31, 5.67, 4.38], [2.05, 0.66, 0.44], [1.07, 3.63, 6.2], [7.18, 7.18, 5.75], [4.18, 3.65, 3.45]], "Ca": [[10.7, 8.72, 10.01], [3.84, 0.6, 2.63], [9.79, 3.82, 2.13], [1.1, 5.88, 8.04], [6.59, 8.0, 9.55], [1.93, 6.0, 0.74], [0.77, 1.57, 8.03]], "O": [[5.68, 10.46, 4.35], [8.79, 10.08, 6.03], [2.19, 3.84, 0.13], [3.88, 3.05, 2.28], [3.77, 9.24, 8.19], [9.7, 5.11, 7.56], [3.78, 0.5, 6.34], [3.8, 8.57, 5.16], [8.5, 6.62, 9.62], [10.47, 10.23, 8.08], [8.3, 3.25, 7.19], [7.26, 8.0, 1.17], [2.18, 1.22, 4.22], [9.36, 1.06, 9.38], [1.85, 1.44, 1.57], [3.08, 5.91, 9.27], [1.4, 10.1, 5.91], [7.45, 8.3, 4.87], [10.27, 7.68, 7.93], [1.43, 6.83, 3.88], [5.41, 7.95, 3.06], [3.1, 10.55, 0.55], [8.08, 6.06, 5.67], [7.35, 5.93, 3.38], [5.56, 6.14, 8.92], [2.79, 7.79, 1.69], [1.31, 4.89, 5.75], [4.95, 8.41, 0.31], [8.97, 5.78, 1.05], [5.01, 2.12, 4.95], [1.87, 8.25, 7.42], [8.27, 10.27, 3.2], [10.77, 6.37, 10.38], [5.88, 10.29, 1.8], [2.02, 2.7, 6.5], [5.81, 6.87, 5.49], [10.52, 3.18, 6.44], [3.71, 6.14, 3.71], [10.29, 8.15, 5.37], [6.83, 1.46, 6.72], [10.72, 3.08, 0.12], [1.22, 0.81, 10.15], [10.64, 10.47, 3.82], [8.1, 9.92, 8.52], [6.57, 2.03, 3.15], [9.59, 5.39, 3.99], [10.2, 10.24, 0.77], [9.46, 7.88, 3.03], [3.22, 3.72, 4.45], [1.02, 3.71, 8.83], [2.34, 9.6, 3.39], [1.36, 4.4, 2.65], [5.45, 4.17, 3.72], [7.57, 7.74, 7.2], [2.19, 8.37, 9.82], [7.18, 3.25, 5.13], [9.51, 1.67, 1.78], [6.08, 9.69, 6.65]], "Si": [[7.65, 9.48, 6.97], [5.86, 8.68, 1.65], [1.42, 10.56, 4.31]]}}, "density": {"method": "The volume that VASP's r²SCAN+rVV10 gave after the learned potential's quench.", "known_error": "It was 4% from the measured density (root mean square) in 45 oxide glasses and dense films.", "g_per_cm3": 2.52}, "thermal_conductivity": {"method": "Calculated by the harmonic theory of Allen and Feldman, in r²SCAN+rVV10 without spin, by our plane-wave PAW DFT code. That relaxed the cell's atoms again at its volume, to 0.003 eV/Å, and found its force constants by perturbation theory, at 500 eV and Γ. They were interpolated to 4×4×4 wavevectors, with the long-ranged forces of the Born charges. A mode's diffusivity sums its couplings to the others by the heat flux, and we gave that sum's delta function a Gaussian's standard deviation of 1.6 meV, which is four spacings of the lower half of the modes. The modes have Bose–Einstein statistics, and the structure is frozen at every temperature. Anharmonicity, the long free paths of sound waves, any electrons' heat and a film's interfaces are left out.", "known_error": "It usually reads low, and it failed its check on films. For about 55 bulk oxide glasses at room temperature, it gave a median 0.8 of the measured value, and 0.65 to 1.1 for eight in ten. About a quarter of those were measured as diffusivities, which we multiplied by our own heat capacities. For 19 oxide and nitride films the median was 0.8 too, but that range was 0.5 to 1.6, and it predicted the changes between one laboratory's films no better than assuming none. In–Zn and In–Ga–Zn oxides read 0.45 to 0.75, and no oxide of Hf or Zr could be checked. Other temperatures are nearly unchecked, and the cold values can be much lower still, as Si₃N₄'s was at 100 K.", "at_300_k_w_per_m_k": 0.828, "along_x_y_and_z_at_300_k_w_per_m_k": [0.879, 0.831, 0.774], "by_temperature_w_per_m_k": {"100 K": 0.394, "150 K": 0.56, "200 K": 0.68, "250 K": 0.765, "300 K": 0.828, "400 K": 0.91, "500 K": 0.959, "600 K": 0.99}}, "dielectric_response": {"method": "Perturbation theory in r²SCAN+rVV10 by our DFT code, on a shifted 2×2×2 mesh, with the ions' part from the harmonic modes at Γ. One soft mode can dominate that part in a cell.", "known_error": "These weren't themselves checked against measurements. In 356 oxide cells both constants were a median 2% above those of a method in VASP, whose static constant erred by about 25% against measured oxides. That one was 1.6 to 1.8 times too high for five of nine films with much La or Zr, and only 0.4 to 0.6 of the four highest measured constants, those of Nb₂O₅, SrTa₂O₆, LaLuO₃ and a bismuth borate.", "electronic_dielectric_constant": 2.45, "static_dielectric_constant": 6.67, "mean_born_charges_e": {"Al": 2.69, "B": 2.07, "Ca": 2.35, "O": -1.69, "Si": 3.02}}, "notes_on_the_results": {"caution": ["In this cell, as last relaxed in r²SCAN+rVV10 by our DFT code, boron has only two neighbours within 2 Å at 1 of 13 sites. The learned potential's fast quench often leaves such atoms, which a real glass needn't have. In r²SCAN+rVV10, cells with them typically have a harmonic mode at 1,800 to 2,100 cm⁻¹, which cells without them lack."]}, "run_times": ["r²SCAN+rVV10 relaxation, perturbation theory with a field and Allen–Feldman sums in our DFT code (98 atoms): 366 s on 16 vCPUs (AMD EPYC)."]}